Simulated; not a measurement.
{"material": "amorphous SiO₂/largely crystalline HfO₂ with an oxide layer of 75% U and 25% Te", "family": "dipole layers between amorphous silica and largely crystalline hafnia", "design": {"dopant": "Te", "codopant": "U", "share": 75}, "added_cations_1e14_per_cm2": {"Te": 1.81, "U": 5.44}, "method": "Learned potentials made this structure. NEP89 quenched the two films, and PET-MAD relaxed them, and then, with every mass set to 25 u, melted the middle of the stack at 5000 K, held it at 3200 K for 4.5 ps, cooled it to 1400 K in 9 ps and then to 100 K, and relaxed it. r²SCAN at 500 eV (PAW, Γ point, dipole correction) then relaxed it for up to 12 steps, towards 0.12 eV/Å. Atoms tagged 0 stayed where the potentials put them, and those tagged 2 moved as one body. The undoped stacks' and crystalline oxides' values were calculated beforehand in the DFT code, with the same PAW files. A threshold shift is the vacuum step of a blank, which is the same stack with a layer of HfO₂, less this stack's.", "check_against_measurements": "This method missed its check: for six elements, differences between mean shifts were 0.32 V off, where 0.25 was allowed and predicting no change gives 0.44. That supports a large change's direction, and not its size. The other quantities are unchecked. No measured shift was compared for Te. No measured shift was compared for U.", "limits": "There is no silicon channel, gate metal or fixed charge, and the layer was put at the interface by hand. The potentials have no explicit long-range electrostatics. PET-MAD's energies favour large dipoles more than r²SCAN's do, so it probably exaggerates differences between layers. The slab's free faces can set its gap. The melt's height is fixed by an assumed volume for each oxide, which the added thickness mostly repeats.", "note": "This is one small glass. Its step scatters from glass to glass by 0.6 to 1.2 V, depending on the layer, so only the mean of many is a prediction. A state's shares are as the DFT code divides it among the atoms, and another division would give other shares.", "zero_of_the_shifts": "The blank only adds HfO₂ to HfO₂, which should shift nothing, yet its vacuum step lies 0.26 ± 0.05 V from that of the stack with no layer, for an unknown cause. So the zero of these shifts is unsure by about that much, and those from the blank were mostly more negative than the measured ones.", "threshold_shift_of_all_cells_V": {"mean": -0.305, "standard_error": 0.071, "cells": 121, "mean_from_the_stack_with_no_layer": -0.029}, "r2SCAN": {"vacuum_step_hafnia_less_silica_eV": -2.282, "slab_gap_eV": 1.654, "highest_filled_state_shares": {"Si": 0.02, "O": 0.83, "Hf": 0.01, "U": 0.12, "Te": 0.02}, "lowest_empty_state_shares": {"Si": 0.0, "O": 0.12, "Hf": 0.01, "U": 0.87, "Te": 0.0}, "threshold_shift_V": 0.37, "largest_force_left_eV_per_angstrom": 0.119, "dopants": {"Te": {"effective_coordination_number": 3.22, "oxygen_bond_angstrom": 1.924, "share_of_its_oxygens_on_Si": 0.14, "share_of_its_oxygens_on_Hf": 0.71}, "U": {"effective_coordination_number": 3.97, "oxygen_bond_angstrom": 1.979, "share_of_its_oxygens_on_Si": 0.21, "share_of_its_oxygens_on_Hf": 0.5}}, "Si_O_Si_bridges": 43, "oxygens_on_one_Si": 10, "O_O_bonds": 0}, "structure_from_the_learned_potentials": {"cell_angstrom": [10.5, 10.5, 30.0], "elements": "Si Si O O O O Si Si O Si Si Si O O Si O O O O O Si Si Si O Si Si O O Si Si O Si O O O O O Si Si O O O O O O O O O O O Si O Si O O O Si O O O Si O O O O O O O O Si Si O O O O O O O O Hf Hf O Hf Hf O O Hf O O Hf Hf O O O Hf O O O O O O O Hf O O Hf Hf Hf Hf O O Hf Hf O O O Hf Hf O O O O O O Hf O O Hf Hf O O O O Hf O O Hf O O O Hf O Hf O O O O O U U O O O O O O O O O O Te O U O O Te O U O U O O O U", "tags": "010100010111011111010101011000001110111100011011101101011010000110011010122222112222222112211212121211111112222112212221112122121212211111221111111111111111111111111111111111", "positions_angstrom": [[0.085, 1.847, 6.086], [1.005, 8.093, 9.082], [5.733, 1.923, 8.749], [1.454, 3.089, 11.087], [9.48, 2.924, 5.455], [9.494, 8.159, 6.026], [8.336, 3.964, 6.082], [0.582, 9.59, 11.697], [6.788, 7.422, 5.796], [3.047, 3.186, 11.139], [6.929, 1.64, 9.914], [3.322, 0.281, 12.279], [6.843, 3.628, 5.507], [1.878, 6.161, 13.536], [4.652, 8.145, 11.12], [3.425, 4.432, 12.099], [3.664, 7.072, 11.832], [0.171, 8.254, 12.571], [8.656, 5.58, 5.977], [8.197, 6.768, 13.0], [0.212, 9.227, 6.377], [10.493, 3.775, 11.153], [4.4, 2.756, 8.354], [9.558, 2.787, 12.018], [8.275, 7.118, 6.458], [8.714, 7.22, 9.56], [1.31, 8.99, 10.382], [4.267, 8.167, 5.015], [3.259, 9.254, 5.765], [3.869, 7.798, 8.133], [1.657, 8.867, 5.654], [5.261, 3.991, 5.768], [3.119, 5.714, 17.226], [7.886, 6.149, 10.449], [8.192, 6.879, 16.223], [4.216, 2.88, 5.143], [4.121, 9.639, 11.475], [8.211, 9.824, 11.343], [7.087, 6.556, 11.835], [3.661, 3.372, 9.644], [1.594, 2.156, 5.537], [10.28, 0.24, 5.89], [2.362, 7.375, 8.561], [4.688, 7.982, 9.502], [9.743, 10.464, 11.41], [8.092, 7.309, 8.078], [8.355, 1.594, 9.138], [3.599, 1.743, 11.651], [7.034, 2.712, 11.157], [3.715, 9.208, 7.335], [8.025, 2.741, 12.501], [8.482, 8.607, 10.332], [5.203, 6.975, 5.694], [7.763, 3.945, 13.52], [8.313, 3.641, 7.662], [2.911, 4.078, 19.27], [8.201, 0.05, 14.132], [0.012, 2.103, 7.688], [10.325, 7.01, 9.368], [4.516, 6.73, 7.134], [3.172, 1.799, 5.814], [5.078, 5.465, 5.068], [3.427, 1.845, 7.425], [10.495, 5.259, 11.752], [9.935, 3.748, 9.635], [3.462, 0.288, 5.258], [4.916, 3.97, 7.38], [6.988, 0.191, 10.678], [2.542, 8.368, 15.358], [9.313, 2.744, 8.556], [3.306, 5.869, 12.863], [0.502, 9.185, 7.996], [10.402, 7.406, 20.178], [4.354, 4.246, 23.172], [1.878, 2.491, 24.93], [4.687, 5.996, 24.984], [9.936, 2.489, 24.985], [1.878, 5.994, 24.931], [8.366, 2.563, 21.185], [7.154, 0.792, 20.802], [3.244, 9.493, 23.457], [7.126, 9.495, 24.929], [5.832, 7.742, 24.559], [0.58, 4.238, 24.56], [4.354, 0.744, 23.173], [1.826, 7.744, 22.972], [0.579, 7.74, 24.559], [5.233, 7.197, 20.325], [6.174, 7.907, 11.599], [0.582, 0.739, 24.56], [8.495, 9.492, 23.457], [3.105, 2.561, 21.32], [5.196, 7.084, 17.803], [9.606, 0.741, 23.172], [4.501, 2.55, 19.723], [7.077, 7.74, 22.972], [3.514, 0.723, 19.604], [1.878, 9.491, 24.93], [7.874, 5.946, 21.304], [7.128, 5.995, 24.932], [7.804, 1.435, 13.414], [10.019, 5.128, 14.648], [7.057, 4.156, 20.783], [0.058, 4.4, 19.768], [5.856, 2.45, 21.211], [1.631, 7.877, 20.865], [1.622, 4.083, 20.876], [3.243, 5.996, 23.458], [5.829, 0.742, 24.56], [4.686, 9.492, 24.984], [7.124, 2.491, 24.929], [3.973, 5.952, 19.222], [9.666, 9.07, 19.292], [9.937, 5.99, 24.982], [1.826, 4.243, 22.974], [0.654, 3.842, 16.826], [8.493, 2.489, 23.458], [8.494, 5.99, 23.457], [4.684, 2.496, 24.985], [7.911, 3.953, 18.897], [10.387, 7.956, 15.425], [2.945, 2.611, 15.225], [9.604, 4.238, 23.173], [5.76, 9.667, 20.692], [3.244, 2.495, 23.457], [7.076, 0.742, 22.973], [8.229, 9.432, 21.323], [5.829, 4.244, 24.561], [7.627, 0.826, 17.487], [7.074, 4.244, 22.974], [2.865, 7.688, 19.289], [1.827, 0.745, 22.972], [9.605, 7.741, 23.17], [7.053, 7.742, 20.863], [1.146, 1.862, 18.948], [7.915, 7.881, 19.051], [1.802, 0.828, 20.799], [2.999, 9.458, 21.314], [4.355, 7.744, 23.171], [9.936, 9.49, 24.984], [9.767, 2.617, 19.508], [2.677, 5.944, 21.183], [5.996, 4.6, 14.084], [9.126, 2.197, 17.518], [5.381, 4.496, 19.702], [6.807, 2.464, 16.541], [4.258, 5.812, 14.218], [9.763, 10.497, 14.58], [4.397, 9.323, 19.265], [10.27, 6.495, 13.505], [8.889, 9.611, 17.327], [6.406, 4.944, 16.049], [3.895, 0.279, 13.815], [3.667, 9.389, 17.575], [5.482, 8.096, 15.444], [0.498, 2.336, 21.261], [5.239, 2.781, 13.904], [7.306, 10.374, 15.494], [6.25, 9.587, 17.787], [7.891, 9.492, 12.916], [7.944, 3.943, 16.87], [0.558, 9.807, 20.619], [7.162, 8.149, 16.914], [6.191, 1.316, 19.004], [8.676, 0.592, 19.428], [4.506, 1.548, 15.089], [3.887, 2.374, 17.64], [0.506, 9.601, 16.066], [0.732, 8.98, 17.996], [3.842, 7.209, 16.093], [6.022, 5.452, 12.28], [1.734, 10.472, 12.417], [1.321, 0.755, 16.432], [2.132, 2.954, 17.232]]}, "structure_after_r2SCAN": {"cell_angstrom": [10.5, 10.5, 30.0], "elements": "Si Si O O O O Si Si O Si Si Si O O Si O O O O O Si Si Si O Si Si O O Si Si O Si O O O O O Si Si O O O O O O O O O O O Si O Si O O O Si O O O Si O O O O O O O O Si Si O O O O O O O O Hf Hf O Hf Hf O O Hf O O Hf Hf O O O Hf O O O O O O O Hf O O Hf Hf Hf Hf O O Hf Hf O O O Hf Hf O O O O O O Hf O O Hf Hf O O O O Hf O O Hf O O O Hf O Hf O O O O O U U O O O O O O O O O O Te O U O O Te O U O U O O O U", "tags": "010100010111011111010101011000001110111100011011101101011010000110011010122222112222222112211212121211111112222112212221112122121212211111221111111111111111111111111111111111", "positions_angstrom": [[0.085, 1.847, 6.086], [0.999, 8.076, 9.062], [5.733, 1.923, 8.749], [1.426, 2.998, 11.058], [9.48, 2.924, 5.455], [9.494, 8.159, 6.026], [8.336, 3.964, 6.082], [0.566, 9.554, 11.684], [6.788, 7.422, 5.796], [3.015, 3.12, 11.106], [6.927, 1.62, 9.886], [3.305, 0.218, 12.221], [6.843, 3.628, 5.507], [1.878, 6.116, 13.589], [4.629, 8.067, 11.1], [3.363, 4.354, 12.098], [3.627, 6.994, 11.801], [0.168, 8.253, 12.605], [8.656, 5.58, 5.977], [8.188, 6.67, 12.935], [0.212, 9.227, 6.377], [10.485, 3.713, 11.152], [4.4, 2.756, 8.354], [9.551, 2.736, 12.031], [8.275, 7.118, 6.458], [8.73, 7.167, 9.533], [1.292, 8.95, 10.382], [4.267, 8.167, 5.015], [3.259, 9.254, 5.765], [3.869, 7.798, 8.133], [1.657, 8.867, 5.654], [5.261, 3.991, 5.768], [3.068, 5.492, 17.01], [7.892, 6.084, 10.396], [8.092, 6.905, 15.804], [4.216, 2.88, 5.143], [4.09, 9.557, 11.441], [8.204, 9.784, 11.276], [7.077, 6.475, 11.766], [3.653, 3.37, 9.64], [1.594, 2.156, 5.537], [10.28, 0.24, 5.89], [2.362, 7.375, 8.561], [4.702, 7.934, 9.493], [9.728, 10.431, 11.392], [8.092, 7.309, 8.078], [8.363, 1.586, 9.134], [3.582, 1.673, 11.586], [7.029, 2.67, 11.152], [3.715, 9.208, 7.335], [8.013, 2.674, 12.487], [8.492, 8.545, 10.316], [5.203, 6.975, 5.694], [7.767, 3.847, 13.559], [8.313, 3.641, 7.662], [2.869, 3.886, 19.062], [8.123, -0.05, 14.034], [0.012, 2.103, 7.688], [10.34, 6.968, 9.352], [4.516, 6.73, 7.134], [3.172, 1.799, 5.814], [5.078, 5.465, 5.068], [3.427, 1.845, 7.425], [10.531, 5.199, 11.767], [9.905, 3.746, 9.652], [3.462, 0.288, 5.258], [4.916, 3.97, 7.38], [6.987, 0.152, 10.617], [2.521, 8.399, 15.166], [9.313, 2.744, 8.556], [3.263, 5.795, 12.828], [0.502, 9.185, 7.996], [10.322, 7.211, 19.916], [4.3, 4.038, 22.935], [1.824, 2.283, 24.692], [4.633, 5.788, 24.746], [9.882, 2.28, 24.747], [1.824, 5.785, 24.693], [8.313, 2.378, 20.963], [7.087, 0.608, 20.578], [3.19, 9.285, 23.22], [7.073, 9.286, 24.691], [5.778, 7.534, 24.321], [0.526, 4.03, 24.322], [4.3, 0.536, 22.936], [1.772, 7.535, 22.734], [0.525, 7.531, 24.321], [5.129, 7.076, 20.073], [6.143, 7.813, 11.59], [0.528, 0.531, 24.322], [8.441, 9.284, 23.219], [3.047, 2.344, 21.092], [5.059, 6.96, 17.579], [9.552, 0.532, 22.934], [4.457, 2.365, 19.507], [7.023, 7.531, 22.734], [3.509, 0.515, 19.406], [1.824, 9.283, 24.692], [7.796, 5.757, 21.068], [7.074, 5.786, 24.694], [7.746, 1.352, 13.363], [9.986, 5.065, 14.586], [7.011, 3.964, 20.545], [0.01, 4.215, 19.568], [5.795, 2.26, 21.008], [1.534, 7.671, 20.634], [1.571, 3.861, 20.654], [3.189, 5.787, 23.22], [5.775, 0.534, 24.322], [4.632, 9.284, 24.746], [7.07, 2.283, 24.691], [3.885, 5.738, 19.003], [9.573, 8.906, 19.109], [9.883, 5.782, 24.744], [1.773, 4.034, 22.736], [0.585, 3.689, 16.642], [8.439, 2.281, 23.22], [8.44, 5.782, 23.219], [4.63, 2.287, 24.748], [7.889, 3.802, 18.674], [10.463, 7.82, 15.419], [2.95, 2.552, 15.036], [9.55, 4.03, 22.936], [5.752, 9.484, 20.478], [3.19, 2.286, 23.219], [7.022, 0.533, 22.735], [8.206, 9.211, 21.078], [5.775, 4.035, 24.323], [7.588, 0.703, 17.298], [7.02, 4.036, 22.736], [2.754, 7.482, 19.028], [1.773, 0.536, 22.735], [9.551, 7.533, 22.932], [6.988, 7.565, 20.623], [1.136, 1.708, 18.751], [7.827, 7.681, 18.808], [1.744, 0.623, 20.554], [2.962, 9.228, 21.06], [4.301, 7.536, 22.933], [9.882, 9.282, 24.746], [9.717, 2.438, 19.293], [2.626, 5.744, 20.942], [5.996, 4.541, 14.007], [9.125, 2.004, 17.338], [5.324, 4.332, 19.503], [6.845, 2.35, 16.312], [4.251, 5.739, 14.168], [9.664, 10.398, 14.542], [4.298, 9.079, 19.094], [10.252, 6.445, 13.472], [8.832, 9.432, 17.129], [6.419, 4.858, 16.007], [3.94, 0.217, 13.731], [3.578, 9.249, 17.396], [5.335, 7.995, 15.283], [0.436, 2.12, 21.043], [5.23, 2.74, 13.778], [7.196, 10.226, 15.369], [6.175, 9.45, 17.648], [7.844, 9.407, 12.827], [7.964, 3.828, 16.658], [0.496, 9.586, 20.477], [7.069, 8.068, 16.673], [6.182, 1.227, 18.789], [8.622, 0.406, 19.232], [4.527, 1.503, 14.963], [3.815, 2.174, 17.448], [0.532, 9.529, 15.909], [0.698, 9.022, 17.878], [3.698, 7.114, 15.936], [6.036, 5.341, 12.202], [1.718, 10.436, 12.411], [1.335, 0.712, 16.218], [2.081, 2.822, 17.014]]}, "run_times": ["melt and quench of 2 cells with the learned potential PET-MAD, 64 runs (174 atoms): 2,227 to 6,177 s each on 4 vCPUs (AMD EPYC, Intel Xeon).", "r²SCAN relaxation, 127 runs (174 atoms): 573 to 6,241 s each on 16 vCPUs (AMD EPYC, Intel Xeon).", "HSE06 single point, 4 runs (174 atoms): 844 to 1,177 s each on 16 vCPUs (AMD EPYC)."]}